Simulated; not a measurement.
{"formula": "BaMg2PtSi", "space_group": "I4mm", "property": "relaxed structure and formation energy", "method": {"name": "r²SCAN", "program": "our DFT code", "known_error": "On alloys and other crystals with few anions or none in our tests, it missed measured formation enthalpies by 0.05 eV per atom and volumes by 1.5% on average. Its competing phases and elements may have used any of our builds. Put on one zero, their energies agreed within 0.13 meV per atom in nine of ten, but about one magnetic run in fifty ended in another state."}, "notes": ["A learned potential took the relaxation's first steps, and DFT finished it. No distortion of lower symmetry was looked for, except any that an order of spins or orbitals brings, so the crystal may be unstable against one.", "The values with spin–orbit coupling rest on a further run, with no atom moved. All the others leave it out. In our tests on six compounds, our DFT code and VASP differed by 0.01 eV per atom on average in the coupling's effect on the formation energy.", "The hull is built from a list of measured and predicted phases of these elements, in the same method. Most of those were relaxed by a learned potential and then loosely by DFT, which in a few left the potential's cell as it was.", "In our tests the cohesive energies of 22 transition metals missed by 0.4 eV per atom on average, and a compound carries its elements' errors in proportion.", "The states at the Fermi level are averaged over about 0.1 eV.", "The formation energy is relative to bcc Ba, hcp Mg, fcc Pt and diamond Si.", "Our list of phases has no other structure of this formula, so none was compared."], "values": {"formation_energy_eV_per_atom": -0.622, "energy_above_hull_meV_per_atom": 92, "cohesive_energy_eV_per_atom": 3.78, "band_gap_eV": 0.0, "states_at_fermi_level_per_eV_per_atom": 0.4, "unenhanced_sommerfeld_coefficient_mJ_per_K2_per_mol_of_atoms": 0.93, "density_g_per_cm3": 5.79, "volume_Å3_per_atom": 23.45, "magnetic_order": "none", "formation_energy_with_spin_orbit_eV_per_atom": -0.604, "band_gap_with_spin_orbit_eV": 0.0, "states_at_fermi_level_with_spin_orbit_per_eV_per_atom": 0.38, "dimensions_of_bonding": 3, "is_polar": true, "nearest_neighbours_Å": {"Pt–Si": 2.43, "Mg–Pt": 2.78, "Ba–Si": 3.44}, "neighbours": {"Ba": "4 Si at 3.44 Å, 4 Pt at 3.47 Å and 8 Mg (4 at 3.59 and 4 at 3.64 Å)", "Mg": "2 Pt at 2.78 Å, 2 Si at 2.78 Å, 4 Mg at 3.23 Å and 4 Ba (2 at 3.59 and 2 at 3.64 Å) [distorted cuboctahedron]", "Pt": "1 Si at 2.43 Å, 4 Mg at 2.78 Å and 4 Ba at 3.47 Å", "Si": "1 Pt at 2.43 Å, 4 Mg at 2.78 Å and 4 Ba at 3.44 Å"}, "lowest_mixture_of_other_formulas": [{"formula": "Mg3Pt", "space_group": "P6_3cm", "share_of_atoms": 0.4, "formation_energy_eV_per_atom": -0.62, "structure_is_from": "the Materials Project"}, {"formula": "BaMgSi", "space_group": "P4/nmm", "share_of_atoms": 0.3, "formation_energy_eV_per_atom": -0.477, "structure_is_from": "the Materials Project"}, {"formula": "BaPtSi", "space_group": "P2_13", "share_of_atoms": 0.3, "formation_energy_eV_per_atom": -1.078, "structure_is_from": "the Materials Project"}], "energy_above_that_mixture_meV_per_atom": 92}, "structure": {"cell": {"a": 4.573, "c": 11.212}, "sites": [["Ba", "2a", 0, 0, 0], ["Mg", "4b", 0, 0.5, 0.2472], ["Pt", "2a", 0, 0, 0.3885], ["Si", "2a", 0, 0, 0.6056]], "relaxed_in": "r²SCAN", "before_relaxation": {"source": "a calculated one from the Open Quantum Materials Database", "space_group": "I4mm", "cell": {"a": 4.598, "c": 11.231}, "sites": [["Ba", "2a", 0, 0, 0], ["Mg", "4b", 0, 0.5, 0.2471], ["Pt", "2a", 0, 0, 0.3873], ["Si", "2a", 0, 0, 0.6048]]}}, "notes_on_the_results": {"notes": ["No moments survive from a start with parallel spins."]}, "run_times": {"relaxation_and_ground_state": ["The learned potential PET-MAD, first guess at the structure, which DFT may not use (5 atoms): 11 s on 4 vCPUs (AMD EPYC).", "Our DFT code, r²SCAN single point, 4 runs (5 atoms): from 7 s (256 k-points, spin-polarised, light settings) to 10 s (864 k-points) on 4 vCPUs, summing to 33 s.", "Our DFT code, r²SCAN relaxation (5 atoms, 400 k-points, 6 steps): 15 s on 4 vCPUs (AMD EPYC).", "Our DFT code, r²SCAN single point with band energies (5 atoms, 400 k-points, bands at 153 k-points): 20 s on 4 vCPUs (AMD EPYC).", "Our DFT code, r²SCAN single point with density of states (5 atoms, 147 k-points, 1,176-point k-mesh for the density of states): 15 s on 4 vCPUs (AMD EPYC).", "Our DFT code, r²SCAN+SOC single point with density of states (5 atoms, 147 k-points, 1,176-point k-mesh for the density of states): 13 s on 16 vCPUs (AMD EPYC).", "Together these used 9.7 vCPU-minutes."]}}